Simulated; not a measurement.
{"formula": "C17H18BrO2P", "space_group": "P-1", "property": "electric field gradients and quadrupole couplings", "method": {"name": "r²SCAN+rVV10", "program": "dft", "known_error": "In our tests on 74 crystals, 83 quadrupole couplings of various elements lay typically 10% from the measured ones, and within 25% four times in five, though small ones can be far off."}, "notes": ["The gradients are for atoms at rest. Vzz is the tensor's principal value of largest size. A coupling is the size of eQVzz/h, for the isotope's tabulated quadrupole moment Q (Stone, IAEA, INDC(NDS)-0833, 2021). A site's number counts its element's sites in the structure's order.", "Our tests had no ²H. Where water or a CH₃, NH₃ or NH₄ group turns, a measured coupling is an average, and can be far smaller.", "The remaining notes are on the crystal's structure and ground state.", "In a crystal of molecules, the gap in r²SCAN+rVV10 was typically 35 to 45% narrower than by G₀W₀ in our tests."], "caution": "Some of these results are doubtful; see the notes after them.", "values": {"sites": {"C1": {"Vzz_1e21_V_per_m2": 3.05, "asymmetry": 0.11}, "C2": {"Vzz_1e21_V_per_m2": 3.09, "asymmetry": 0.11}, "C3": {"Vzz_1e21_V_per_m2": 3.44, "asymmetry": 0.11}, "C4": {"Vzz_1e21_V_per_m2": 2.14, "asymmetry": 0.52}, "C5": {"Vzz_1e21_V_per_m2": 2.99, "asymmetry": 0.13}, "C6": {"Vzz_1e21_V_per_m2": 3.06, "asymmetry": 0.11}, "C7": {"Vzz_1e21_V_per_m2": 3.58, "asymmetry": 0.04}, "C8": {"Vzz_1e21_V_per_m2": 0.75, "asymmetry": 0.36}, "C9": {"Vzz_1e21_V_per_m2": 3.21, "asymmetry": 0.14}, "C10": {"Vzz_1e21_V_per_m2": 3.36, "asymmetry": 0.08}, "C11": {"Vzz_1e21_V_per_m2": 1.98, "asymmetry": 0.6}, "C12": {"Vzz_1e21_V_per_m2": 3.14, "asymmetry": 0.05}, "C13": {"Vzz_1e21_V_per_m2": 2.99, "asymmetry": 0.15}, "C14": {"Vzz_1e21_V_per_m2": 2.72, "asymmetry": 0.42}, "C15": {"Vzz_1e21_V_per_m2": 0.85, "asymmetry": 0.29}, "C16": {"Vzz_1e21_V_per_m2": 3.51, "asymmetry": 0.06}, "C17": {"Vzz_1e21_V_per_m2": 3.58, "asymmetry": 0.66}, "H1": {"Vzz_1e21_V_per_m2": 2.84, "asymmetry": 0.06, "isotope": "2H", "quadrupole_coupling_size_MHz": 0.196, "highest_NQR_line_MHz": 0.15}, "H2": {"Vzz_1e21_V_per_m2": 2.72, "asymmetry": 0.06, "isotope": "2H", "quadrupole_coupling_size_MHz": 0.188, "highest_NQR_line_MHz": 0.144}, "H3": {"Vzz_1e21_V_per_m2": 2.85, "asymmetry": 0.06, "isotope": "2H", "quadrupole_coupling_size_MHz": 0.197, "highest_NQR_line_MHz": 0.151}, "H4": {"Vzz_1e21_V_per_m2": 2.86, "asymmetry": 0.06, "isotope": "2H", "quadrupole_coupling_size_MHz": 0.198, "highest_NQR_line_MHz": 0.151}, "H5": {"Vzz_1e21_V_per_m2": 2.82, "asymmetry": 0.03, "isotope": "2H", "quadrupole_coupling_size_MHz": 0.195, "highest_NQR_line_MHz": 0.147}, "H6": {"Vzz_1e21_V_per_m2": 2.79, "asymmetry": 0.02, "isotope": "2H", "quadrupole_coupling_size_MHz": 0.193, "highest_NQR_line_MHz": 0.146}, "H7": {"Vzz_1e21_V_per_m2": 2.8, "asymmetry": 0.03, "isotope": "2H", "quadrupole_coupling_size_MHz": 0.193, "highest_NQR_line_MHz": 0.147}, "H8": {"Vzz_1e21_V_per_m2": 2.84, "asymmetry": 0.05, "isotope": "2H", "quadrupole_coupling_size_MHz": 0.196, "highest_NQR_line_MHz": 0.149}, "H9": {"Vzz_1e21_V_per_m2": 2.87, "asymmetry": 0.06, "isotope": "2H", "quadrupole_coupling_size_MHz": 0.199, "highest_NQR_line_MHz": 0.152}, "H10": {"Vzz_1e21_V_per_m2": 2.88, "asymmetry": 0.06, "isotope": "2H", "quadrupole_coupling_size_MHz": 0.199, "highest_NQR_line_MHz": 0.152}, "H11": {"Vzz_1e21_V_per_m2": 2.8, "asymmetry": 0.04, "isotope": "2H", "quadrupole_coupling_size_MHz": 0.194, "highest_NQR_line_MHz": 0.147}, "H12": {"Vzz_1e21_V_per_m2": 2.78, "asymmetry": 0.06, "isotope": "2H", "quadrupole_coupling_size_MHz": 0.192, "highest_NQR_line_MHz": 0.147}, "H13": {"Vzz_1e21_V_per_m2": 2.73, "asymmetry": 0.05, "isotope": "2H", "quadrupole_coupling_size_MHz": 0.189, "highest_NQR_line_MHz": 0.144}, "H14": {"Vzz_1e21_V_per_m2": 2.84, "asymmetry": 0.07, "isotope": "2H", "quadrupole_coupling_size_MHz": 0.196, "highest_NQR_line_MHz": 0.151}, "H15": {"Vzz_1e21_V_per_m2": 2.79, "asymmetry": 0.02, "isotope": "2H", "quadrupole_coupling_size_MHz": 0.193, "highest_NQR_line_MHz": 0.145}, "H16": {"Vzz_1e21_V_per_m2": 2.82, "asymmetry": 0.03, "isotope": "2H", "quadrupole_coupling_size_MHz": 0.195, "highest_NQR_line_MHz": 0.148}, "H17": {"Vzz_1e21_V_per_m2": 2.77, "asymmetry": 0.03, "isotope": "2H", "quadrupole_coupling_size_MHz": 0.191, "highest_NQR_line_MHz": 0.145}, "H18": {"Vzz_1e21_V_per_m2": 3.41, "asymmetry": 0.16, "isotope": "2H", "quadrupole_coupling_size_MHz": 0.236, "highest_NQR_line_MHz": 0.186}, "P": {"Vzz_1e21_V_per_m2": 2.3, "asymmetry": 0.44}, "O1": {"Vzz_1e21_V_per_m2": 8.58, "asymmetry": 0.12, "isotope": "17O", "quadrupole_coupling_size_MHz": 5.31, "highest_NQR_line_MHz": 1.59}, "O2": {"Vzz_1e21_V_per_m2": -16.3, "asymmetry": 0.97, "isotope": "17O", "quadrupole_coupling_size_MHz": 10.1, "highest_NQR_line_MHz": 2.67}, "Br": {"Vzz_1e21_V_per_m2": 75.3, "asymmetry": 0.09, "Vzz_axis": "towards a neighbouring C", "isotope": "79Br", "quadrupole_coupling_size_MHz": 562, "highest_NQR_line_MHz": 282}}}, "structure": {"cell": {"a": 8.233, "b": 8.173, "c": 11.436, "alpha": 95.92, "beta": 91.09, "gamma": 99.8}, "sites": [["C", "2i", 0.0052, 0.0669, 0.341], ["C", "2i", 0.0535, 0.9722, 0.14], ["C", "2i", 0.0816, 0.1558, 0.8606], ["C", "2i", 0.0972, 0.0846, 0.2406], ["C", "2i", 0.1304, 0.0606, 0.6598], ["C", "2i", 0.1675, 0.6554, 0.4342], ["C", "2i", 0.1742, 0.1717, 0.7605], ["C", "2i", 0.1723, 0.6324, 0.8917], ["C", "2i", 0.1874, 0.5403, 0.3397], ["C", "2i", 0.2212, 0.6337, 0.5466], ["C", "2i", 0.2594, 0.4016, 0.3581], ["C", "2i", 0.2948, 0.4971, 0.5652], ["C", "2i", 0.3134, 0.3806, 0.4713], ["C", "2i", 0.3595, 0.6837, 0.9039], ["C", "2i", 0.4111, 0.7638, 0.0293], ["C", "2i", 0.4123, 0.8132, 0.8197], ["C", "2i", 0.4504, 0.1607, 0.2408], ["H", "2i", 0.0383, 0.1539, 0.4193], ["H", "2i", 0.1178, 0.2405, 0.9397], ["H", "2i", 0.1239, 0.9872, 0.0615], ["H", "2i", 0.1108, 0.7621, 0.419], ["H", "2i", 0.1101, 0.7396, 0.9094], ["H", "2i", 0.1331, 0.5427, 0.9542], ["H", "2i", 0.1353, 0.5732, 0.8029], ["H", "2i", 0.148, 0.5576, 0.2514], ["H", "2i", 0.2033, 0.0708, 0.5821], ["H", "2i", 0.2071, 0.7243, 0.6202], ["H", "2i", 0.2812, 0.27, 0.7632], ["H", "2i", 0.3404, 0.4836, 0.6527], ["H", "2i", 0.3238, 0.8963, 0.8093], ["H", "2i", 0.3732, 0.2757, 0.4859], ["H", "2i", 0.3558, 0.6813, 0.0924], ["H", "2i", 0.3703, 0.884, 0.0468], ["H", "2i", 0.4548, 0.2163, 0.9586], ["H", "2i", 0.4575, 0.4393, 0.103], ["P", "2i", 0.2664, 0.2543, 0.2309], ["O", "2i", 0.2546, 0.3306, 0.1182], ["O", "2i", 0.424, 0.5347, 0.8775], ["Br", "2i", 0.4305, 0.9882, 0.3452]], "relaxed_in": "r²SCAN+rVV10", "starting_structure": "a measured one from the Crystallography Open Database"}, "ground_state": {"method": "r²SCAN+rVV10", "program": "dft", "energy_above_hull_meV_per_atom": 186, "magnetic_order": "none"}, "notes_on_the_results": {"notes": ["By Löwdin's projections, Br's p orbital along the axis of Vzz holds 1.20 electrons, and the two across it 1.94 each on average. These counts move charge from anions to cations, so they compare only between sites with like neighbours, and to about 0.03 electron. In our tests such counts followed large changes of a gradient, but not always those of about 10%.", "Where the asymmetry is near 1, Vzz's sign and axis say little."]}, "run_times": {"this_property": ["r²SCAN+rVV10 single point with electric field gradients (78 atoms, 60 k-points): 30 s on 16 vCPUs (Intel Xeon).", "r²SCAN+rVV10 single point (78 atoms, 60 k-points): 32 s on 16 vCPUs (AMD EPYC).", "Together these used 17 vCPU-minutes."]}}